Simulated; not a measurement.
{"formula": "NpPuN3", "space_group": "C2/m", "property": "electric field gradients and quadrupole couplings", "method": {"name": "r²SCAN", "program": "dft", "known_error": "In our tests on 74 crystals, none a known magnet or with a U, 83 quadrupole couplings lay typically 10% from the measured ones, but small ones can be far off, and in four salts with nearly degenerate d orbitals Fe's Mössbauer splittings were mostly 1.6 to 3 times too large."}, "notes": ["The gradients are for atoms at rest. Vzz is the tensor's principal value of largest size. A coupling is the size of eQVzz/h, for the isotope's tabulated quadrupole moment Q (Stone, IAEA, INDC(NDS)-0833, 2021). A site's number counts its element's sites in the structure's order.", "Spin–orbit coupling is left out, which can move the gradients at and beside Np and Pu. In our tests it moved some heavy elements' by next to nothing, and Bi's in Bi₂Se₃ by over half.", "The gradients are those of the magnetic state, whose order, uneven filling of the orbitals or slight distortion can give a site a gradient or an asymmetry that the structure's symmetry forbids. Where it makes a site's atoms differ, the largest is given. An NQR line leaves out the hyperfine field of that order, which would split it.", "The remaining notes are on the crystal's structure and ground state.", "A partly filled 5f shell has several states in r²SCAN, and a calculation can end in one that is up to 0.1 eV per atom above the lowest, with another gap and another ranking of the magnetic orders. In our tests, r²SCAN's volumes for metals with moments on uranium, plutonium or americium ran from 6% too small to 15% too large.", "The ground state's moments on neptunium and plutonium are the spins alone, without the orbital moments that spin–orbit coupling brings. The real moments on neptunium and plutonium, and their order, may be quite different, and in many such metals they vanish.", "DFT can miss strong correlation in the 5f bands of neptunium and plutonium, so the real states at the Fermi level may be quite different.", "r²SCAN can give a metal moments that are too large, or that the real one lacks, and can choose the wrong order."], "caution": "Some of these results are doubtful; see the notes after them.", "structure": {"cell": {"a": 12.167, "b": 3.877, "c": 6.531, "beta": 96.91}, "sites": [["Np", "4i", 0.1301, 0, 0.4065], ["Pu", "4i", 0.3641, 0, 0.1306], ["N", "4i", 0.058, 0, 0.6945], ["N", "4i", 0.1782, 0, 0.1007], ["N", "4i", 0.3206, 0, 0.464]], "relaxed_in": "r²SCAN", "starting_structure": "a calculated one from the Alexandria database"}, "values": {"sites": {"Np": {"Vzz_1e21_V_per_m2": null}, "Pu": {"Vzz_1e21_V_per_m2": null}, "N1": {"Vzz_1e21_V_per_m2": -0.58, "asymmetry": 0.37, "Vzz_axis": "at 50° to its shortest bond (to Np)", "isotope": "14N", "quadrupole_coupling_size_MHz": 0.287, "highest_NQR_line_MHz": 0.242}, "N2": {"Vzz_1e21_V_per_m2": -1.1, "asymmetry": 0.88, "Vzz_axis": "at 43° to its shortest bond (to Np)", "isotope": "14N", "quadrupole_coupling_size_MHz": 0.544, "highest_NQR_line_MHz": 0.528}, "N3": {"Vzz_1e21_V_per_m2": 0.5, "asymmetry": 0.61, "Vzz_axis": "at 64° to its shortest bond (to Np)", "isotope": "14N", "quadrupole_coupling_size_MHz": 0.249, "highest_NQR_line_MHz": 0.224}}}, "ground_state": {"method": "r²SCAN", "program": "dft", "energy_above_hull_meV_per_atom": 88, "magnetic_order": "ferromagnetic"}, "notes_on_the_results": {"notes": ["In 10²¹ V/m², Vzz comes out as −32.8 (asymmetry 0.73) at Np and +60.2 (asymmetry 0.33) at Pu. That isn't given as a value, since the f shell may be partly filled, and this calculation can't be relied on for which of its orbitals are filled.", "By Löwdin's projections, N1's p orbital along the axis of Vzz holds 1.30 electrons, and the two across it 1.30 each on average; N2's p orbital along the axis of Vzz holds 1.32 electrons, and the two across it 1.30 each on average; N3's p orbital along the axis of Vzz holds 1.29 electrons, and the two across it 1.28 each on average. These counts move charge from anions to cations, so they compare only between sites with like neighbours, and to about 0.03 electron. In our tests an imbalance of under 0.2 electron followed the gradient poorly.", "Where the asymmetry is near 1, Vzz's sign and axis say little."]}, "run_times": {"this_property": ["r²SCAN single point with electric field gradients, 2 runs (10 atoms, spin-polarised): 4.2 min (1,280 k-points) and 6.4 min (2,940 k-points) on 16 vCPUs (Intel Xeon).", "r²SCAN single point (10 atoms, 640 k-points, spin-polarised): 82 s on 16 vCPUs (Intel Xeon).", "Together these used 3.2 vCPU-hours."]}}